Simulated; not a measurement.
{"formula": "Sr2CuO2Se", "space_group": "P4/mmm", "property": "band gap", "method": {"name": "HSE06, without phonons or spin–orbit coupling", "program": "dft", "known_error": "In our tests on nine magnetic oxides of copper, HSE06's gap was always wider than the measured one, by 1.4 eV on average."}, "notes": ["Whether the gap is direct is judged in the zone of the magnetic cell, which is twice as large as the crystal's primitive cell and folds its bands.", "The remaining notes are on the crystal's structure and ground state.", "r²SCAN binds monovalent Cu in oxides too weakly against divalent Cu and the metal, by about 0.1 eV for each Cu atom in our test against measurement. So it makes Cu₂O unstable against CuO and Cu, though the real one is stable.", "r²SCAN can choose the wrong magnetic order, or give one to a crystal that really has none."], "values": {"band_gap_eV": 1.85, "gap_type": "direct", "least_direct_gap_eV": 1.85, "sizes_of_the_largest_moments_within_atomic_spheres_μB": {"Cu": 0.67}}, "structure": {"cell": {"a": 3.917, "c": 6.933}, "sites": [["Sr", "2g", 0, 0, 0.2421], ["Cu", "1c", 0.5, 0.5, 0], ["O", "2f", 0, 0.5, 0], ["Se", "1d", 0.5, 0.5, 0.5]], "relaxed_in": "r²SCAN", "starting_structure": "a calculated one from the Materials Project"}, "ground_state": {"method": "r²SCAN", "program": "dft", "energy_above_hull_meV_per_atom": 24, "band_gap_eV": 0.38, "magnetic_order": "antiferromagnetic"}, "run_times": {"this_property": ["HSE06 single point with band energies (12 atoms, 32 k-points, bands at 2 k-points, spin-polarised): 22 s on 16 vCPUs (AMD EPYC)."]}}